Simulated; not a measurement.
{"formula": "Pd5Au6Zn", "space_group": "Immm", "property": "electric field gradients and quadrupole couplings", "method": {"name": "r²SCAN", "program": "our DFT code", "known_error": "These runs use's own PAW data, which differ from the ground state's."}, "notes": ["The gradients are for atoms at rest. Vzz is the tensor's principal value of largest size. A coupling is the size of eQVzz/h, for the isotope's tabulated quadrupole moment Q (Stone, IAEA, INDC(NDS)-0833, 2021). A site's number counts its element's sites in the structure's order.", "Spin–orbit coupling is left out, which can move the gradients at and beside Au. In our tests it moved some heavy elements' by next to nothing, and Bi's in Bi₂Se₃ by over half."], "caution": "Some of these results are doubtful; see the notes after them.", "values": {"sites": {"Pd1": {"Vzz_1e21_V_per_m2": null}, "Pd2": {"Vzz_1e21_V_per_m2": -2.29, "asymmetry": 0.11, "isotope": "105Pd", "quadrupole_coupling_size_MHz": 36.6, "highest_NQR_line_MHz": 10.9}, "Pd3": {"Vzz_1e21_V_per_m2": 0.79, "asymmetry": 0.07, "isotope": "105Pd", "quadrupole_coupling_size_MHz": 12.6, "highest_NQR_line_MHz": 3.77}, "Au1": {"Vzz_1e21_V_per_m2": 5.74, "asymmetry": 0.77, "Vzz_axis": "along a", "isotope": "197Au", "quadrupole_coupling_size_MHz": 75.9, "highest_NQR_line_MHz": 41.6}, "Au2": {"Vzz_1e21_V_per_m2": 6.25, "asymmetry": 0.1, "Vzz_axis": "along its bonds to Pd and Zn", "isotope": "197Au", "quadrupole_coupling_size_MHz": 82.7, "highest_NQR_line_MHz": 41.4}, "Zn": {"Vzz_1e21_V_per_m2": 1.8, "asymmetry": 0.29, "isotope": "67Zn", "quadrupole_coupling_size_MHz": 5.3, "highest_NQR_line_MHz": 1.56}}}, "structure": {"cell": {"a": 4.04, "b": 7.903, "c": 12.078}, "sites": [["Pd", "2a", 0, 0, 0], ["Pd", "4i", 0, 0, 0.3423], ["Pd", "4j", 0.5, 0, 0.1698], ["Au", "4h", 0, 0.2543, 0.5], ["Au", "8l", 0, 0.2491, 0.1666], ["Zn", "2d", 0.5, 0, 0.5]], "relaxed_in": "r²SCAN", "starting_structure": "a calculated one from the Alexandria database"}, "ground_state": {"method": "r²SCAN", "program": "our DFT code", "energy_above_hull_meV_per_atom": 29, "magnetic_order": "none"}, "notes_on_the_results": {"notes": ["In 10²¹ V/m², Vzz comes out as −0.54 (asymmetry 0.08) at Pd1. That isn't given as a value, since it changes much with the k-points.", "By Löwdin's projections in our DFT code, Au1's d orbitals hold 9.74 electrons, and dxy + dx²−y² − (dxz + dyz)/2 − dz² is 0.00, with z along the axis of Vzz; Au2's d orbitals hold 9.74 electrons, and dxy + dx²−y² − (dxz + dyz)/2 − dz² is 0.00, with z along the axis of Vzz. These counts move charge from anions to cations, so they compare only between sites with like neighbours, and to about 0.03 electron. A positive imbalance makes Vzz more positive, but uneven p orbitals, which aren't counted, often outweigh it.", "The gradient at Pd2 and Pd3 is what is left of large parts that cancel. In our repeats of gradients over 0.3 × 10²¹ V/m² that passed our other checks, our DFT code's and VASP's sizes differed by over a quarter at 3 of 36 sites of Pd.", "The gradient at Au1 and Au2 is less sure than the known error says. Those of linear gold(I) were 11 to 38% too small, and those of square-planar gold(III) up to 1.9 mm/s off, most of all where the measured one is near zero.", "At Pd2, Pd3 and Zn, a coarser mesh of k-points may change the gradient by up to a quarter, or by 0.04 × 10²¹ V/m² where it is small."]}, "run_times": {"this_property": ["Our DFT code, r²SCAN single point with electric field gradients (12 atoms, 1,080 k-points): 1.9 min on 4 vCPUs (Intel Xeon).", "Our DFT code, r²SCAN single point with electric field gradients on a coarser k-mesh as a check (12 atoms, 432 k-points): 32 s on 4 vCPUs (Intel Xeon).", "Our DFT code, r²SCAN single point (12 atoms, 432 k-points): 68 s on 4 vCPUs (Intel Xeon).", "Together these used 14 vCPU-minutes."]}}